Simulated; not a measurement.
{"material": "amorphous Hf₅₄Sr₄₆ oxide", "nominal_atomic_percent": {"Hf": 21.26, "O": 60.63, "Sr": 18.11}, "how_its_cells_were_made": "The learned potential PET-MAD-S 1.6 cooled 6 melts of about 99 atoms (starting temperature 4300 to 4500 K) at 94 to 99 K/ps, with its pressure corrected to DFT's, to 45% of their starting temperature, and then to 300 K in a few ps. VASP, in r²SCAN+rVV10 without spin, then relaxed each glass's atoms and volume at 0 K. Springs kept the hot anions from pairing. So fast a quench leaves more disorder than a real glass has, and the composition may really crystallise or unmix.", "cell": "Number 4 of 6. One cell's values scatter about the glass's.", "atoms_in_the_cell": {"Hf": 21, "O": 60, "Sr": 18}, "structure": {"method": "A learned potential's quench, last relaxed in r²SCAN+rVV10 by our DFT code.", "cubic_cell_side_angstrom": 11.571, "positions_angstrom": {"Hf": [[6.55, 7.56, 11.23], [7.75, 10.91, 10.88], [6.69, 1.57, 4.54], [0.91, 6.68, 8.13], [2.43, 0.4, 9.95], [0.79, 0.92, 1.29], [10.07, 1.52, 6.39], [10.96, 0.21, 3.96], [6.92, 4.49, 2.07], [5.24, 7.16, 3.04], [4.38, 1.73, 1.1], [1.42, 6.14, 2.01], [3.1, 0.8, 3.86], [2.59, 6.75, 4.86], [7.25, 0.13, 7.58], [7.78, 6.63, 4.95], [7.18, 3.92, 7.32], [5.92, 10.55, 1.83], [10.32, 4.27, 7.99], [2.67, 6.88, 10.76], [8.25, 9.86, 4.68]], "O": [[8.39, 1.2, 10.77], [7.01, 8.3, 3.93], [4.8, 8.95, 2.36], [9.43, 10.1, 10.35], [6.34, 5.56, 3.83], [2.84, 10.54, 11.12], [0.2, 10.67, 0.88], [6.67, 10.71, 9.16], [2.46, 5.31, 0.47], [7.39, 9.95, 6.48], [9.0, 8.14, 5.64], [3.54, 6.12, 2.98], [3.11, 10.8, 4.98], [5.47, 3.46, 1.26], [11.5, 4.97, 9.43], [7.6, 2.96, 3.28], [0.85, 11.2, 9.0], [3.55, 11.54, 8.37], [8.32, 4.05, 0.79], [6.21, 9.5, 11.57], [3.71, 1.94, 10.78], [2.97, 2.18, 5.26], [6.16, 3.15, 5.71], [8.04, 10.65, 1.35], [10.72, 1.51, 2.16], [0.9, 1.6, 10.99], [9.21, 0.31, 7.73], [11.05, 2.18, 4.72], [11.31, 11.44, 5.85], [11.27, 2.51, 7.78], [6.68, 11.01, 3.68], [5.0, 1.76, 3.45], [1.38, 7.72, 0.52], [9.22, 5.84, 4.0], [11.31, 5.51, 6.77], [7.18, 5.88, 6.69], [4.07, 11.44, 2.1], [2.5, 1.97, 1.97], [8.5, 7.53, 11.46], [2.53, 5.64, 9.1], [5.87, 0.53, 6.12], [8.57, 4.41, 8.96], [2.14, 8.15, 9.17], [1.42, 7.78, 3.36], [9.05, 3.3, 6.53], [6.24, 6.36, 1.36], [3.13, 5.21, 5.99], [6.92, 2.0, 8.17], [1.23, 0.04, 3.21], [10.94, 7.68, 8.75], [1.14, 5.26, 3.94], [4.44, 7.55, 5.02], [5.55, 4.18, 8.45], [11.25, 5.47, 1.49], [6.42, 7.61, 9.26], [6.05, 0.66, 0.59], [9.99, 10.0, 3.63], [4.43, 7.49, 11.06], [1.5, 7.65, 6.37], [8.69, 0.6, 4.92]], "Sr": [[8.58, 8.39, 8.28], [11.05, 7.25, 4.85], [9.8, 5.57, 11.13], [6.74, 3.01, 10.39], [4.34, 4.0, 4.21], [1.64, 10.31, 6.91], [10.51, 0.85, 9.69], [4.56, 9.56, 9.63], [10.35, 3.95, 3.14], [0.33, 9.31, 10.33], [5.15, 9.83, 5.3], [4.73, 6.22, 7.78], [2.37, 9.55, 1.91], [8.42, 1.51, 1.54], [1.87, 3.74, 10.46], [1.2, 3.66, 5.75], [9.84, 9.12, 1.29], [4.44, 2.06, 7.33]]}}, "density": {"method": "The volume that VASP's r²SCAN+rVV10 gave after the learned potential's quench.", "known_error": "It was 4% from the measured density (root mean square) in 45 oxide glasses and dense films.", "g_per_cm3": 6.74}, "thermal_conductivity": {"method": "Calculated by the harmonic theory of Allen and Feldman, in r²SCAN+rVV10 without spin, by our plane-wave PAW DFT code. That relaxed the cell's atoms again at its volume, to 0.003 eV/Å, and found its force constants by perturbation theory, at 500 eV and Γ. They were interpolated to 4×4×4 wavevectors, with the long-ranged forces of the Born charges. A mode's diffusivity sums its couplings to the others by the heat flux, and we gave that sum's delta function a Gaussian's standard deviation of 0.93 meV, which is four spacings of the lower half of the modes. The modes have Bose–Einstein statistics, and the structure is frozen at every temperature. Anharmonicity, the long free paths of sound waves, any electrons' heat and a film's interfaces are left out.", "known_error": "It usually reads low, and it failed its check on films. For about 55 bulk oxide glasses at room temperature, it gave a median 0.8 of the measured value, and 0.65 to 1.1 for eight in ten. About a quarter of those were measured as diffusivities, which we multiplied by our own heat capacities. For 19 oxide and nitride films the median was 0.8 too, but that range was 0.5 to 1.6, and it predicted the changes between one laboratory's films no better than assuming none. In–Zn and In–Ga–Zn oxides read 0.45 to 0.75, and no oxide of Hf or Zr could be checked. Other temperatures are nearly unchecked, and the cold values can be much lower still, as Si₃N₄'s was at 100 K.", "at_300_k_w_per_m_k": 0.63, "along_x_y_and_z_at_300_k_w_per_m_k": [0.633, 0.619, 0.638], "by_temperature_w_per_m_k": {"100 K": 0.359, "150 K": 0.463, "200 K": 0.539, "250 K": 0.592, "300 K": 0.63, "400 K": 0.676, "500 K": 0.7, "600 K": 0.715}}, "dielectric_response": {"method": "Perturbation theory in r²SCAN+rVV10 by our DFT code, on a shifted 2×2×2 mesh, with the ions' part from the harmonic modes at Γ. One soft mode can dominate that part in a cell.", "known_error": "These weren't themselves checked against measurements. In 356 oxide cells both constants were a median 2% above those of a method in VASP, whose static constant erred by about 25% against measured oxides. That one was 1.6 to 1.8 times too high for five of nine films with much La or Zr, and only 0.4 to 0.6 of the four highest measured constants, those of Nb₂O₅, SrTa₂O₆, LaLuO₃ and a bismuth borate.", "electronic_dielectric_constant": 3.54, "static_dielectric_constant": 14.9, "mean_born_charges_e": {"Hf": 4.36, "O": -2.28, "Sr": 2.51}}, "run_times": ["r²SCAN+rVV10 relaxation, perturbation theory with a field and Allen–Feldman sums in our DFT code (99 atoms): 946 s on 16 vCPUs (AMD EPYC)."]}